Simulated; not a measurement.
{"formula": "Gd3GaO6", "space_group": "Cmc2_1", "property": "effective masses", "method": {"name": "r²SCAN without spin–orbit coupling or phonons, as the bare bands' conductivity masses, averaged over each edge's carriers at 300 K", "program": "The DFT code and BoltzTraP2 26.3.1", "known_error": "We have no test on magnets, whose masses depend strongly on the functional."}, "notes": ["A carrier's mass is the harmonic mean over directions.", "The distance to the next band is the least at one k-point, among the states within 0.1 eV of the edge.", "Spin–orbit coupling on its heavy atoms can change the masses markedly.", "The moments are held in their order, which a real crystal may have lost at 300 K. Another order, even of nearly the same energy, can halve or double a heavy mass.", "Coordinates of k are in the reciprocal axes of the conventional cell.", "The remaining notes are on the crystal's structure and ground state.", "The gap in r²SCAN is typically 20 to 30% too narrow, by our tests.", "r²SCAN can choose the wrong magnetic order, or give one to a crystal that really has none."], "caution": "The crystal's structure or ground state is in some doubt; see the notes after the results.", "values": {"electron_mass_mₑ": 0.58, "electron_masses_by_direction_mₑ": {"along a": 0.56, "along c": 0.59, "along b": 0.6}, "electron_density_of_states_mass_mₑ": 0.56, "effective_density_of_conduction_states_at_300_K_per_cm3": 1e+19, "conduction_bottom_at": "Γ", "distance_to_the_next_conduction_band_of_its_spin_eV": 0.52, "hole_mass_mₑ": 2.6, "hole_masses_by_direction_mₑ": {"along c": 1.2, "along a": 4.8, "along b": 8.2}, "hole_density_of_states_mass_mₑ": 4.2, "effective_density_of_valence_states_at_300_K_per_cm3": 2.1e+20, "valence_top_at": "zone-boundary point k = (0, 1, 0)", "distance_to_the_next_valence_band_of_its_spin_eV": 0.0}, "structure": {"cell": {"a": 8.984, "b": 11.264, "c": 5.477}, "sites": [["Gd", "4a", 0, 0.1032, 0], ["Gd", "8b", 0.193, 0.3944, 0.0452], ["Ga", "4a", 0, 0.3074, 0.5777], ["O", "4a", 0, 0.2846, 0.2456], ["O", "4a", 0, 0.4594, 0.7142], ["O", "8b", 0.1563, 0.2375, 0.7508], ["O", "8b", 0.16, 0.0152, 0.2741]], "relaxed_in": "r²SCAN", "starting_structure": "a measured one from the Crystallography Open Database"}, "ground_state": {"method": "r²SCAN", "program": "dft", "energy_above_hull_meV_per_atom": 0, "magnetic_order": "antiferromagnetic", "kind_of_order_is_decided_in_this_method": false}, "notes_on_the_results": {"notes": ["The remaining notes are on the crystal's structure and ground state.", "The magnetic order is undecided, since the lowest states are too close to rank with confidence."]}, "run_times": {"this_property": ["r²SCAN single point with band energies, 6 runs (20 atoms, 175 k-points, spin-polarised): from 1.8 min (bands at 1 k-point) to 4.6 min (bands at 283 k-points) on 16 vCPUs, summing to 21 min.", "BoltzTraP2, band interpolation and Boltzmann transport (20 atoms, 12 bands, 563 irreducible k-points): 8 s on 4 vCPUs (Intel Xeon).", "Together these used 5.6 vCPU-hours."]}}